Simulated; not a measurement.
{"formula": "K2CuP3S9", "space_group": "P2_1/c", "property": "spin–orbit splittings at the band edges", "method": {"name": "r²SCAN with spin–orbit coupling", "program": "dft", "known_error": "In our tests on 11 semiconductors with no atom heavier than tellurium, r²SCAN's split-off energies were typically 5% under the measured ones (in Carrier and Wei, arXiv:cond-mat/0403409), while its gaps are usually too narrow, and its spin splittings have had only one test against measurement (Sakano et al., arXiv:1205.3005)."}, "notes": ["The bands, and so the gap, were made self-consistent with spin–orbit coupling, with no atom moved.", "The crystal has an inversion, which with time reversal keeps every level twofold, so no band's spins are split.", "Coordinates of k are in the reciprocal axes of the conventional cell.", "The remaining notes are on the crystal's structure and ground state.", "r²SCAN+rVV10 puts Cu's and Ag's filled d levels too high, so such a compound's gap is typically 0.6 to 1.1 eV too narrow, and can close."], "structure": {"cell": {"a": 6.804, "b": 23.355, "c": 10.649, "beta": 118.96}, "sites": [["K", "4e", -0.0048, 0.0459, 0.2375], ["K", "4e", 0.3064, 0.6946, 0.1284], ["Cu", "4e", 0.2449, 0.607, 0.8121], ["P", "4e", 0.0888, 0.2232, 0.7819], ["P", "4e", 0.2176, 0.0974, 0.6577], ["P", "4e", 0.2448, 0.0999, 0.9938], ["S", "4e", 0.0706, 0.5739, 0.5824], ["S", "4e", 0.0996, 0.57, 0.9486], ["S", "4e", 0.1663, 0.1951, 0.3037], ["S", "4e", 0.2375, 0.7045, 0.8079], ["S", "4e", 0.2412, 0.1884, 0.6641], ["S", "4e", 0.2831, 0.19, 0.9926], ["S", "4e", 0.3938, 0.0666, 0.8723], ["S", "4e", 0.4016, 0.0715, 0.5687], ["S", "4e", 0.4593, 0.0777, 0.193]], "relaxed_in": "r²SCAN+rVV10", "starting_structure": "a calculated one from the Materials Project"}, "values": {"r²SCAN_gap_without_the_coupling_eV": 2.04, "r²SCAN_gap_with_the_coupling_eV": 2.03, "valence_top_at": "near k = (0.46, 0, −0.5)", "conduction_bottom_at": "near k = (0.29, 0, 0.17)", "valence_spin_splitting_meV": 0, "valence_spin_splitting_coefficient_α_eV_Å": 0, "conduction_spin_splitting_meV": 0, "conduction_spin_splitting_coefficient_α_eV_Å": 0}, "ground_state": {"method": "r²SCAN+rVV10", "program": "dft", "energy_above_hull_meV_per_atom": 0, "magnetic_order": "none"}, "notes_on_the_results": {"notes": ["Without the coupling, neither edge is a threefold level that lies clear of the other bands, so no split-off energy is given."]}, "run_times": {"this_property": ["r²SCAN single point, 2 runs (60 atoms): 13 s (10 k-points) and 26 s (30 k-points) on 16 vCPUs.", "r²SCAN single point with band energies, 3 runs (60 atoms, 10 k-points): from 45 s (bands at 55 k-points) to 66 s (bands at 60 k-points) on 16 vCPUs, summing to 2.6 min.", "r²SCAN+SOC single point with band energies (60 atoms, 10 k-points, with a search for the band edges over many further k-points): 76 s on 16 vCPUs (AMD EPYC).", "Together these used 73 vCPU-minutes."]}}